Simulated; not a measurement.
{"formula": "ZrTa14W", "space_group": "Cmmm", "property": "orbital make-up of the electronic states", "method": {"name": "r²SCAN, with Löwdin's projections of the states", "program": "our DFT code", "known_error": "In our tests on 61 crystals, our DFT code and VASP agreed within 0.05 eV on a centre and 1 point on a share nine times in ten, but another choice of orbitals often changes a share by 10 to 60% of itself, and typically moves a centre by 0.1 eV, or by 0.3 for an early metal's d and 0.7 for a metal's p."}, "notes": ["Our DFT code projects the states on free atoms' orbitals, made orthogonal by Löwdin's method, and our own script averages over energy, so counts and shares are approximate.", "A shell's centre is the mean energy of the middle 80% of its filled states, over all its element's atoms, and its marks are the means around their 10% and 90% points. Its count includes its share of the bonds, so a formally empty shell has one too.", "Energies are from the Fermi level, and states are counted down to −17 eV. A shell may have gaps between its marks, so its centre is a mean and needn't be a level. Weight in a distant band can pull a mark far out, and the centre too.", "Densities of states are of both spins, and are converged to about 5%, except beside narrow peaks and in dips. Those at the Fermi level are averaged over about 0.1 eV, so beside a steep edge they take in its tail.", "The rest of the states lies in shells that aren't named, such as most elements' outer s, or in no orbital, as between the atoms. Most metals' empty p shells aren't projected on, so their neighbours' counts and shares take in part of that weight.", "These states are calculated without spin–orbit coupling, which would split Ta 5d and W 5d."], "values": {"filled_shells": {"Zr 4d": {"electrons_per_atom": 3.2, "centre_eV": -1.77, "lower_mark_eV": -3.9, "upper_mark_eV": -0.2}, "Ta 5d": {"electrons_per_atom": 4.0, "centre_eV": -1.73, "lower_mark_eV": -3.8, "upper_mark_eV": -0.3}, "W 5d": {"electrons_per_atom": 5.0, "centre_eV": -1.87, "lower_mark_eV": -3.7, "upper_mark_eV": -0.5}}, "states_at_the_fermi_level_per_eV_per_atom": 1.26, "mean_states_per_eV_per_atom_in_ranges_from_the_fermi_level": {"−1.5 to 0 eV": 1.48, "−0.3 to 0 eV": 1.46, "0 to 0.3 eV": 1.05, "0 to 1.5 eV": 0.61}, "shares_at_the_fermi_level_percent": {"Ta 5d": 75, "Zr 4d": 7, "W 5d": 3, "the rest": 15}, "states_at_the_fermi_level_per_eV_per_atom_of_its_element": {"Zr 4d": 1.34, "Ta 5d": 1.08, "W 5d": 0.62}}, "structure": {"cell": {"a": 6.638, "b": 9.356, "c": 9.337}, "sites": [["Zr", "2a", 0, 0, 0], ["Ta", "2c", 0.5, 0, 0.5], ["Ta", "2d", 0, 0, 0.5], ["Ta", "4e", 0.25, 0.25, 0], ["Ta", "4f", 0.25, 0.25, 0.5], ["Ta", "8n", 0, 0.2468, 0.2516], ["Ta", "8o", 0.259, 0, 0.2495], ["W", "2b", 0.5, 0, 0]], "relaxed_in": "r²SCAN", "starting_structure": "a calculated one from the Alexandria database"}, "ground_state": {"method": "r²SCAN", "program": "our DFT code", "energy_above_hull_meV_per_atom": 54, "magnetic_order": "none"}, "notes_on_the_results": {"notes": ["Within 1.5 eV of the Fermi level the density of states, per eV and atom and averaged over about 0.1 eV, is highest (1.87) at the lower end of that range. Within 1.5 eV of the Fermi level it is lowest (0.26) at +1.10 eV."]}, "run_times": {"this_property": ["Our DFT code, r²SCAN single point with density of states (16 atoms, 196 k-points, 1,008-point k-mesh for the density of states): 62 s on 16 vCPUs (Intel Xeon)."]}}